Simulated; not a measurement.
{"series": "W adatoms on α-Al₂O₃(0001), with different endings", "what_changes": "the surface's ending", "about": "These values are gathered from the members' own records, and the series may have further members that aren't given here. A pair of members is compared in the methods that have both. The methods disagree on it if two put it in opposite orders, each by more than any stated margin, and it's otherwise too close to tell if one is within that margin. Signs are counted likewise. A percentage is null where the mean size is within the margin. Agreement between methods doesn't show that they're right.", "quantities": [{"quantity": "adsorption energy, in eV", "methods_and_checks": ["Plane-wave PAW in the DFT code. Sites and paths were searched on a learned potential that was corrected to each member's first method, and were converged in every semilocal one, while any hybrid's values are single points. An adsorption energy is from the clean slab and the free atom, and is negative where the atom binds. Against 26 measured adsorption energies of metal atoms, nearly all on metals, r²SCAN+rVV10's median error is 26% (0.53 eV; always guessing the measured median gives 15%), and it binds too strongly in 21. That misses our mark of 10%."], "members": [{"member": "bare α-Al₂O₃(0001)", "note": "Its own record lists a doubt.", "r²SCAN+rVV10": -2.244, "rev-vdW-DF2": -2.529, "PBEsol": -2.546, "HSE06+D3(BJ)": -2.203}, {"member": "hydroxylated α-Al₂O₃(0001), with 15.3 bridging OH per nm²", "note": "Its own record lists a doubt, and the adatom is only metastable on the surface. A rearranged structure has an adsorption energy of -5.53 eV in r²SCAN+rVV10. Its lowest site has opened a bond of the surface's caps.", "r²SCAN+rVV10": -3.097, "rev-vdW-DF2": -3.127, "PBEsol": -3.104, "HSE06+D3(BJ)": -3.128}], "agreement": {"margin": 0.02, "all methods": {"on_each_member's_sign": {"agree": 2, "disagree": 0}, "on_each_pair's_order": {"agree": 1, "disagree": 0}}, "rev-vdW-DF2 against r²SCAN+rVV10": {"on_each_member's_sign": {"agree": 2, "disagree": 0}, "on_each_pair's_order": {"agree": 1, "disagree": 0}, "mean_difference": -0.157, "mean_absolute_difference_as_percent_of_the_mean_size": 5.9, "mean_absolute_difference_in_changes_between_members_as_percent_of_their_mean_size": 29.9}, "PBEsol against r²SCAN+rVV10": {"on_each_member's_sign": {"agree": 2, "disagree": 0}, "on_each_pair's_order": {"agree": 1, "disagree": 0}, "mean_difference": -0.154, "mean_absolute_difference_as_percent_of_the_mean_size": 5.8, "mean_absolute_difference_in_changes_between_members_as_percent_of_their_mean_size": 34.6}, "HSE06+D3(BJ) against r²SCAN+rVV10": {"on_each_member's_sign": {"agree": 2, "disagree": 0}, "on_each_pair's_order": {"agree": 1, "disagree": 0}, "mean_difference": 0.005, "mean_absolute_difference_as_percent_of_the_mean_size": 1.3, "mean_absolute_difference_in_changes_between_members_as_percent_of_their_mean_size": 8.4}}}]}